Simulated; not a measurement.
{"material": "Cd(0001) on WB(112) (α-MoB structure)", "family": "metal films on borides", "design": {"metal": "Cd(0001)", "substrate": "WB(112)"}, "interface": "Cd(0001) on WB(112) (α-MoB structure)", "metal_structure": "hcp", "model": "A clean film on a clean face, at 0 K. It is strained to a common cell with at least six of its atoms to a layer, and never to a smaller one or a multiple of that, even where the two lattices match, so it usually meets the face at many different sites. The work of adhesion is the work to part them, or twice the metal's surface energy if that is less. The contact angle follows from it by the Young–Dupré equation.", "method": "r²SCAN+rVV10 with PAW at 450 eV, in the DFT code. The learned potential PET-MAD searched for the face's reconstruction and the film's placing, and DFT relaxed the lowest that it found, with the ceramic's lower half held and the film's outer layers rigid. There is no dipole correction. Each material's crystal and surface energy, and an insulator's band edges, were calculated once beforehand, and aren't among this design's timed runs.", "check_against_measurements": {"summary": "The work of adhesion was compared with published wetting, mostly read at second hand (Samsonov 1973, Passerone 2006 and 2007, and others). Nearly all is of liquid drops, whose works were divided by 0.78, the median ratio of the liquids' measured tensions to the calculated surface energies. On 18 pairs, changes were 1.21 J/m² off, against 1.36 for predicting none. All 18 were calculated to wet fully, though 13 were measured at over 90°, perhaps on oxidised faces. Each value is then twice the metal's surface energy, whatever the substrate. With one disputed pair, Cu on TiB₂, the method is no better than predicting no change. The height is unchecked. Those pairs are all on TiB₂, ZrB₂ and HfB₂, so the other borides are unchecked, as are films of Sb, Bi and compounds.", "properties": {"work of adhesion": {"bar": "missed, with an error in a change of 1.21 J/m² where at most 0.45 was allowed, and 55% of signs right where 80% were needed", "least_change_taken_as_resolved": "1.3 J/m²"}}}, "work_of_adhesion_J_per_m2": 0.92, "work_to_part_J_per_m2": 1.72, "work_to_part_before_sides_relax_J_per_m2": 1.97, "work_to_part_by_PET_MAD_J_per_m2": 1.3, "given_back_as_sides_relax_J_per_m2": {"film": 0.06, "ceramic": 0.19}, "contact_angle_degrees": 0, "metal_surface_energy_J_per_m2": 0.46, "ceramic_surface_energy_mean_of_both_faces_J_per_m2": 2.81, "first_layer_above_highest_ceramic_atom_angstrom": 2.24, "first_layer_to_nearest_ceramic_atom": {"Cd–B": {"least_angstrom": 2.35, "mean_angstrom": 2.8, "film_atoms": 15, "film_atoms_near_the_least": 7, "near_means_within_angstrom": 0.35}, "Cd–W": {"least_angstrom": 2.89, "mean_angstrom": 3.01, "film_atoms": 15, "film_atoms_near_the_least": 15, "near_means_within_angstrom": 0.35}}, "in_the_top_angstrom_of_a_cell_of_the_bare_face": "4 B and 4 W", "area_angstrom2": 115.5, "film_principal_strains": [0.0687, -0.0557], "angle_as_laid_between_film_shortest_in_plane_bond_and_face_shortest_repeat_degrees": 23.7, "k_mesh": [3, 2, 1], "crystals": ["WB is indexed in I41/amd, with a = 3.124 Å, c = 16.869 Å, as DFT relaxed it. It started from the Crystallography Open Database's entry 9008954, which PET-MAD relaxed first."], "structure_relaxed_by_PET_MAD": {"cell_angstrom": [[0.0, 8.719, 0.0], [-13.252, 0.0, 0.0], [0.0, 0.0, 28.767]], "elements": ["B", "B", "B", "B", "B", "B", "W", "W", "W", "W", "W", "W", "W", "W", "W", "W", "W", "W", "B", "B", "B", "B", "B", "B", "B", "B", "B", "B", "B", "B", "W", "W", "W", "W", "W", "W", "W", "W", "W", "W", "W", "W", "B", "B", "B", "B", "B", "B", "B", "B", "B", "B", "B", "B", "W", "W", "W", "W", "W", "W", "W", "W", "W", "W", "W", "W", "B", "B", "B", "B", "B", "B", "B", "B", "B", "B", "B", "B", "W", "W", "W", "W", "W", "W", "W", "W", "W", "W", "W", "W", "B", "B", "B", "B", "B", "B", "Cd", "Cd", "Cd", "Cd", "Cd", "Cd", "Cd", "Cd", "Cd", "Cd", "Cd", "Cd", "Cd", "Cd", "Cd", "Cd", "Cd", "Cd", "Cd", "Cd", "Cd", "Cd", "Cd", "Cd", "Cd", "Cd", "Cd", "Cd", "Cd", "Cd", "Cd", "Cd", "Cd", "Cd", "Cd", "Cd", "Cd", "Cd", "Cd", "Cd", "Cd", "Cd", "Cd", "Cd", "Cd", "Cd", "Cd", "Cd", "Cd", "Cd", "Cd", "Cd", "Cd", "Cd", "Cd", "Cd", "Cd", "Cd", "Cd", "Cd"], "positions_angstrom": [[-5.533, 6.413, 5.5], [-1.116, 6.413, 5.5], [-9.951, 6.413, 5.5], [-8.822, 2.053, 5.5], [-4.404, 2.053, 5.5], [-13.239, 2.053, 5.5], [-6.631, 2.634, 5.838], [-2.214, 2.634, 5.838], [-11.049, 2.634, 5.838], [-7.725, 6.994, 5.838], [-3.307, 6.994, 5.838], [-12.142, 6.994, 5.838], [-5.537, 0.02, 6.148], [-1.119, 0.02, 6.148], [-9.954, 0.02, 6.148], [-8.819, 4.379, 6.148], [-4.402, 4.379, 6.148], [-13.236, 4.379, 6.148], [-6.582, 5.002, 5.744], [-2.165, 5.002, 5.744], [-11.0, 5.002, 5.744], [-7.773, 0.642, 5.743], [-3.356, 0.642, 5.743], [-12.191, 0.642, 5.743], [-7.744, 5.796, 7.663], [-3.326, 5.796, 7.663], [-12.161, 5.796, 7.663], [-6.613, 1.437, 7.663], [-2.195, 1.437, 7.663], [-11.03, 1.437, 7.663], [-8.81, 2.096, 7.854], [-4.392, 2.096, 7.854], [-13.227, 2.096, 7.854], [-5.547, 6.456, 7.854], [-1.129, 6.456, 7.854], [-9.964, 6.456, 7.854], [-7.73, 8.185, 8.246], [-3.313, 8.185, 8.246], [-12.148, 8.185, 8.246], [-6.626, 3.826, 8.246], [-2.209, 3.826, 8.246], [-11.044, 3.826, 8.246], [-8.835, 4.491, 8.42], [-4.417, 4.491, 8.42], [0.0, 4.491, 8.42], [-5.522, 0.132, 8.42], [-1.104, 0.132, 8.42], [-9.939, 0.132, 8.42], [-5.537, 5.239, 9.808], [-1.118, 5.241, 9.829], [-9.952, 5.237, 9.813], [-8.824, 0.882, 9.808], [-4.405, 0.877, 9.808], [0.011, 0.885, 9.829], [-6.611, 1.556, 9.958], [-2.193, 1.55, 9.967], [-11.03, 1.562, 9.968], [-7.748, 5.918, 9.966], [-3.328, 5.914, 9.964], [-12.164, 5.909, 9.965], [-5.543, 7.638, 10.365], [-1.121, 7.638, 10.378], [-9.96, 7.64, 10.356], [-8.814, 3.284, 10.377], [-4.398, 3.278, 10.36], [-13.236, 3.278, 10.383], [-6.629, 3.96, 10.573], [-2.208, 3.963, 10.588], [-11.042, 3.954, 10.587], [-7.732, 8.325, 10.581], [-3.315, 8.312, 10.579], [-12.152, 8.331, 10.582], [-7.749, 4.721, 12.185], [-3.336, 4.709, 12.116], [-12.172, 4.701, 12.128], [-6.608, 0.34, 12.064], [-2.19, 0.335, 12.128], [-11.03, 0.364, 12.128], [-8.827, 1.05, 12.068], [-4.405, 1.025, 12.067], [-13.241, 1.034, 12.114], [-5.55, 5.401, 12.06], [-1.118, 5.391, 12.111], [-9.944, 5.391, 12.074], [-7.769, 7.104, 12.454], [-3.343, 7.086, 12.452], [-12.153, 7.102, 12.434], [-6.593, 2.747, 12.444], [-2.212, 2.731, 12.45], [-11.012, 2.743, 12.475], [-8.777, 3.379, 12.691], [-4.397, 3.406, 12.631], [-13.227, 3.37, 12.675], [-5.566, 7.716, 12.659], [-1.135, 7.726, 12.668], [-9.974, 7.767, 12.615], [-9.903, 1.217, 14.911], [-12.492, 2.518, 15.007], [-1.801, 1.025, 14.889], [-4.407, 2.392, 14.831], [-7.067, 3.443, 15.218], [-9.892, 4.121, 14.958], [-12.521, 5.443, 14.851], [-1.826, 3.968, 15.063], [-4.419, 5.331, 14.876], [-7.054, 6.414, 15.184], [-9.875, 6.95, 14.845], [-12.508, -0.348, 15.032], [-1.85, 6.811, 14.996], [-4.398, 8.276, 14.948], [-7.144, 0.569, 14.594], [-8.084, 1.514, 17.497], [-10.691, 2.708, 17.831], [-13.332, 1.024, 17.688], [-2.731, 2.212, 17.736], [-5.36, 3.369, 17.74], [-8.089, 4.458, 17.741], [-10.728, 5.614, 17.57], [-13.314, 3.929, 17.594], [-2.732, 5.132, 17.701], [-5.367, 6.289, 17.686], [-8.074, 7.366, 17.855], [-10.683, -0.208, 17.519], [-13.358, 6.83, 17.719], [-2.749, 8.05, 17.702], [-5.432, 0.476, 17.564], [-9.861, 1.429, 20.481], [-12.511, 2.592, 20.481], [-1.909, 0.848, 20.481], [-4.56, 2.01, 20.481], [-7.21, 3.173, 20.481], [-9.861, 4.335, 20.481], [-12.511, 5.498, 20.481], [-1.909, 3.754, 20.481], [-4.56, 4.917, 20.481], [-7.21, 6.079, 20.481], [-9.861, 7.242, 20.481], [-12.511, -0.315, 20.481], [-1.909, 6.66, 20.481], [-4.56, 7.823, 20.481], [-7.21, 0.266, 20.481], [-8.094, 1.623, 23.267], [-10.744, 2.785, 23.267], [-13.395, 1.042, 23.267], [-2.793, 2.204, 23.267], [-5.443, 3.367, 23.267], [-8.094, 4.529, 23.267], [-10.744, 5.692, 23.267], [-13.395, 3.948, 23.267], [-2.793, 5.11, 23.267], [-5.443, 6.273, 23.267], [-8.094, 7.435, 23.267], [-10.744, -0.121, 23.267], [-13.395, 6.854, 23.267], [-2.793, 8.017, 23.267], [-5.443, 0.46, 23.267]]}, "structure_relaxed_by_DFT": {"cell_angstrom": [[0.0, 8.719, 0.0], [-13.252, 0.0, 0.0], [0.0, 0.0, 28.767]], "elements": ["B", "B", "B", "B", "B", "B", "W", "W", "W", "W", "W", "W", "W", "W", "W", "W", "W", "W", "B", "B", "B", "B", "B", "B", "B", "B", "B", "B", "B", "B", "W", "W", "W", "W", "W", "W", "W", "W", "W", "W", "W", "W", "B", "B", "B", "B", "B", "B", "B", "B", "B", "B", "B", "B", "W", "W", "W", "W", "W", "W", "W", "W", "W", "W", "W", "W", "B", "B", "B", "B", "B", "B", "B", "B", "B", "B", "B", "B", "W", "W", "W", "W", "W", "W", "W", "W", "W", "W", "W", "W", "B", "B", "B", "B", "B", "B", "Cd", "Cd", "Cd", "Cd", "Cd", "Cd", "Cd", "Cd", "Cd", "Cd", "Cd", "Cd", "Cd", "Cd", "Cd", "Cd", "Cd", "Cd", "Cd", "Cd", "Cd", "Cd", "Cd", "Cd", "Cd", "Cd", "Cd", "Cd", "Cd", "Cd", "Cd", "Cd", "Cd", "Cd", "Cd", "Cd", "Cd", "Cd", "Cd", "Cd", "Cd", "Cd", "Cd", "Cd", "Cd", "Cd", "Cd", "Cd", "Cd", "Cd", "Cd", "Cd", "Cd", "Cd", "Cd", "Cd", "Cd", "Cd", "Cd", "Cd"], "positions_angstrom": [[-5.533, 6.413, 5.5], [-1.116, 6.413, 5.5], [-9.951, 6.413, 5.5], [-8.822, 2.053, 5.5], [-4.404, 2.053, 5.5], [-13.239, 2.053, 5.5], [-6.631, 2.634, 5.838], [-2.214, 2.634, 5.838], [-11.049, 2.634, 5.838], [-7.725, 6.994, 5.838], [-3.307, 6.994, 5.838], [-12.142, 6.994, 5.838], [-5.537, 0.02, 6.148], [-1.119, 0.02, 6.148], [-9.954, 0.02, 6.148], [-8.819, 4.379, 6.148], [-4.402, 4.379, 6.148], [-13.236, 4.379, 6.148], [-6.582, 5.002, 5.744], [-2.165, 5.002, 5.744], [-11.0, 5.002, 5.744], [-7.773, 0.642, 5.743], [-3.356, 0.642, 5.743], [-12.191, 0.642, 5.743], [-7.744, 5.796, 7.663], [-3.326, 5.796, 7.663], [-12.161, 5.796, 7.663], [-6.613, 1.437, 7.663], [-2.195, 1.437, 7.663], [-11.03, 1.437, 7.663], [-8.81, 2.096, 7.854], [-4.392, 2.096, 7.854], [-13.227, 2.096, 7.854], [-5.547, 6.456, 7.854], [-1.129, 6.456, 7.854], [-9.964, 6.456, 7.854], [-7.73, 8.185, 8.246], [-3.313, 8.185, 8.246], [-12.148, 8.185, 8.246], [-6.626, 3.826, 8.246], [-2.209, 3.826, 8.246], [-11.044, 3.826, 8.246], [-8.835, 4.491, 8.42], [-4.417, 4.491, 8.42], [0.0, 4.491, 8.42], [-5.522, 0.132, 8.42], [-1.104, 0.132, 8.42], [-9.939, 0.132, 8.42], [-5.534, 5.244, 9.815], [-1.115, 5.235, 9.815], [-9.951, 5.234, 9.807], [-8.829, 0.883, 9.81], [-4.407, 0.875, 9.8], [0.008, 0.879, 9.815], [-6.615, 1.552, 9.958], [-2.195, 1.547, 9.962], [-11.034, 1.556, 9.966], [-7.746, 5.913, 9.961], [-3.325, 5.908, 9.96], [-12.163, 5.903, 9.956], [-5.545, 7.629, 10.359], [-1.121, 7.628, 10.366], [-9.963, 7.631, 10.357], [-8.813, 3.273, 10.372], [-4.401, 3.272, 10.364], [-13.237, 3.268, 10.375], [-6.635, 3.953, 10.558], [-2.214, 3.945, 10.563], [-11.049, 3.941, 10.562], [-7.726, 8.312, 10.563], [-3.307, 8.3, 10.555], [-12.147, 8.31, 10.558], [-7.732, 4.697, 12.206], [-3.324, 4.685, 12.148], [-12.155, 4.682, 12.169], [-6.619, 0.315, 12.086], [-2.206, 0.317, 12.157], [-11.044, 0.328, 12.145], [-8.842, 1.021, 12.067], [-4.419, 1.001, 12.046], [-13.259, 0.998, 12.084], [-5.534, 5.381, 12.07], [-1.104, 5.362, 12.08], [-9.935, 5.363, 12.05], [-7.764, 7.084, 12.438], [-3.343, 7.068, 12.421], [-12.171, 7.077, 12.415], [-6.601, 2.722, 12.413], [-2.199, 2.713, 12.432], [-11.005, 2.72, 12.451], [-8.78, 3.346, 12.706], [-4.4, 3.358, 12.637], [-13.223, 3.327, 12.67], [-5.555, 7.684, 12.665], [-1.14, 7.685, 12.656], [-9.976, 7.707, 12.613], [-9.887, 1.257, 14.925], [-12.505, 2.559, 14.974], [-1.816, 1.051, 14.943], [-4.431, 2.343, 14.813], [-7.089, 3.427, 15.182], [-9.899, 4.156, 14.932], [-12.522, 5.522, 14.976], [-1.819, 3.994, 15.031], [-4.421, 5.277, 14.907], [-7.041, 6.368, 15.147], [-9.875, 6.974, 14.842], [-12.5, -0.282, 14.986], [-1.851, 6.832, 14.959], [-4.426, 8.23, 14.924], [-7.151, 0.554, 14.602], [-8.112, 1.499, 17.444], [-10.704, 2.72, 17.794], [-13.328, 1.053, 17.679], [-2.753, 2.234, 17.731], [-5.383, 3.356, 17.684], [-8.1, 4.44, 17.69], [-10.726, 5.624, 17.577], [-13.331, 3.943, 17.587], [-2.75, 5.151, 17.653], [-5.407, 6.287, 17.659], [-8.104, 7.353, 17.834], [-10.7, -0.208, 17.463], [-13.367, 6.864, 17.741], [-2.759, 8.07, 17.642], [-5.459, 0.459, 17.542], [-9.846, 1.42, 20.371], [-12.496, 2.583, 20.371], [-1.894, 0.839, 20.371], [-4.545, 2.002, 20.371], [-7.195, 3.164, 20.371], [-9.846, 4.327, 20.371], [-12.496, 5.489, 20.371], [-1.894, 3.746, 20.371], [-4.545, 4.908, 20.371], [-7.195, 6.07, 20.371], [-9.846, 7.233, 20.371], [-12.496, -0.323, 20.371], [-1.894, 6.652, 20.371], [-4.545, 7.814, 20.371], [-7.195, 0.258, 20.371], [-8.079, 1.614, 23.157], [-10.729, 2.777, 23.157], [-13.38, 1.033, 23.157], [-2.778, 2.196, 23.157], [-5.428, 3.358, 23.157], [-8.079, 4.52, 23.157], [-10.729, 5.683, 23.157], [-13.38, 3.939, 23.157], [-2.778, 5.102, 23.157], [-5.428, 6.264, 23.157], [-8.079, 7.427, 23.157], [-10.729, -0.13, 23.157], [-13.38, 6.846, 23.157], [-2.778, 8.008, 23.157], [-5.428, 0.452, 23.157]]}, "work_of_adhesion_is_capped": "The calculated work to part is larger than the metal's own work of cohesion, so the work of adhesion is the latter. The work to part is the interface's, and a margin of under about 0.1 J/m² doesn't settle which would break first.", "run_times": ["search of a film's placings with PET-MAD (156 atoms): 82 s on 16 vCPUs (AMD EPYC).", "r²SCAN+rVV10 relaxation of a slab, 5 runs (60 to 156 atoms): 58 to 699 s each on 16 vCPUs (Intel Xeon)."]}